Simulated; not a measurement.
{"formula": "Sc2Hf3Al", "space_group": "Cmmm", "property": "electric field gradients and quadrupole couplings", "method": {"name": "r²SCAN", "program": "dft", "known_error": "In our tests on 74 crystals, 83 quadrupole couplings of various elements lay typically 10% from the measured ones, and within 25% four times in five, though small ones can be far off."}, "notes": ["The gradients are for atoms at rest. Vzz is the tensor's principal value of largest size. A coupling is the size of eQVzz/h, for the isotope's tabulated quadrupole moment Q (Stone, IAEA, INDC(NDS)-0833, 2021). A site's number counts its element's sites in the structure's order.", "Spin–orbit coupling is left out, which can move the gradients at and beside Hf. In our tests it moved some heavy elements' by next to nothing, and Bi's in Bi₂Se₃ by over half."], "caution": "Some of these results are doubtful; see the notes after them.", "structure": {"cell": {"a": 4.397, "b": 13.16, "c": 4.43}, "sites": [["Sc", "4i", 0, 0.3389, 0], ["Hf", "2c", 0.5, 0, 0.5], ["Hf", "4j", 0, 0.1652, 0.5], ["Al", "2a", 0, 0, 0]], "relaxed_in": "r²SCAN", "starting_structure": "a calculated one from the Alexandria database"}, "values": {"sites": {"Sc": {"Vzz_1e21_V_per_m2": 0.14, "asymmetry": 1.0, "isotope": "45Sc", "quadrupole_coupling_size_MHz": 0.738, "highest_NQR_line_MHz": 0.141}, "Hf1": {"Vzz_1e21_V_per_m2": -7.56, "asymmetry": 0.26, "isotope": "177Hf", "quadrupole_coupling_size_MHz": 616, "highest_NQR_line_MHz": 131}, "Hf2": {"Vzz_1e21_V_per_m2": 4.67, "asymmetry": 0.68, "isotope": "177Hf", "quadrupole_coupling_size_MHz": 380, "highest_NQR_line_MHz": 77.6}, "Al": {"Vzz_1e21_V_per_m2": 0.64, "asymmetry": 0.07, "Vzz_axis": "along b", "isotope": "27Al", "quadrupole_coupling_size_MHz": 2.28, "highest_NQR_line_MHz": 0.683}}}, "ground_state": {"method": "r²SCAN", "program": "dft", "energy_above_hull_meV_per_atom": 101, "magnetic_order": "none"}, "notes_on_the_results": {"notes": ["By Löwdin's projections, Al's p orbital along the axis of Vzz holds 0.89 electrons, and the two across it 0.91 each on average. These counts move charge from anions to cations, so they compare only between sites with like neighbours, and to about 0.03 electron. In our tests an imbalance of under 0.2 electron followed the gradient poorly.", "At Sc, Hf1 and Hf2, a coarser mesh of k-points may change the gradient by up to a quarter, or by 0.04 × 10²¹ V/m² where it is small.", "Where the asymmetry is near 1, Vzz's sign and axis say little."]}, "run_times": {"this_property": ["r²SCAN single point with electric field gradients, 2 runs (6 atoms): 12 s (1,536 k-points) and 18 s (3,300 k-points) on 16 vCPUs (AMD EPYC).", "r²SCAN single point (6 atoms, 672 k-points): 23 s on 4 vCPUs (AMD EPYC).", "Together these used 9.5 vCPU-minutes."]}}